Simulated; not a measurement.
{"formula": "Cs2LiMnS4", "space_group": "Fddd", "property": "effective masses", "method": {"name": "r²SCAN+rVV10 without spin–orbit coupling or phonons, as the bare bands' conductivity masses, averaged over each edge's carriers at 300 K", "program": "The DFT code and BoltzTraP2 26.3.1"}, "notes": ["A carrier's mass is the harmonic mean over directions.", "The distance to the next band is the least at one k-point, among the states within 0.1 eV of the edge.", "The masses are averaged over magnetic domains.", "The moments are held in their order, which a real crystal may have lost at 300 K. Another order, even of nearly the same energy, can halve or double a heavy mass.", "The remaining notes are on the crystal's structure and ground state.", "Without a U, the gap in r²SCAN+rVV10 of a compound with moments on an open d shell can be several times too narrow.", "r²SCAN+rVV10 can choose the wrong magnetic order, or give one to a crystal that really has none."], "caution": "Some of these results are doubtful; see the notes after them.", "values": {"electron_mass_mₑ": 4.8, "electron_masses_by_direction_mₑ": {"along b": 3.3, "along a": 4.5, "along c": 10}, "electron_density_of_states_mass_mₑ": 7.3, "effective_density_of_conduction_states_at_300_K_per_cm3": 4.9e+20, "distance_to_the_next_conduction_band_of_its_spin_eV": 0.0, "hole_mass_mₑ": 8.9, "hole_masses_by_direction_mₑ": {"along c": 6.6, "along a": 8.6, "along b": 14}, "hole_density_of_states_mass_mₑ": 6.9, "effective_density_of_valence_states_at_300_K_per_cm3": 4.6e+20, "distance_to_the_next_valence_band_of_its_spin_eV": 0.01}, "structure": {"origin_choice": 2, "cell": {"a": 5.759, "b": 13.373, "c": 24.083}, "sites": [["Cs", "16g", 0.125, 0.125, 0.3007], ["Li", "8a", 0.125, 0.125, 0.125], ["Mn", "8b", 0.125, 0.125, 0.625], ["S", "32h", 0.0895, 0.2846, 0.825]], "relaxed_in": "r²SCAN+rVV10", "starting_structure": "a calculated one from the Alexandria database"}, "ground_state": {"method": "r²SCAN+rVV10", "program": "dft", "energy_above_hull_meV_per_atom": 92, "magnetic_order": "antiferromagnetic"}, "notes_on_the_results": {"notes": ["The magnetic cell is twice as large as the crystal's primitive cell. That folds the bands, so the next band can be the same one, brought from another wavevector."], "on_the_method": {"known_error": "We have no test on magnets or on bands as narrow as its electrons' and holes', whose masses depend strongly on the functional, and whose real carriers often hop as small polarons."}}, "run_times": {"this_property": ["r²SCAN+rVV10 single point with band energies, 6 runs (32 atoms, 60 k-points, spin-polarised): from 86 s (bands at 2 k-points) to 6.0 min (bands at 320 k-points) on 16 vCPUs (Intel Xeon), summing to 22 min.", "BoltzTraP2, band interpolation and Boltzmann transport (32 atoms, 28 bands, 543 irreducible k-points): 6 s on 4 vCPUs (AMD EPYC).", "Together these used 5.7 vCPU-hours."]}}